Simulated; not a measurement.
{"formula": "Ti6InAl", "space_group": "P-6m2", "property": "optical response and colour of a metal", "method": {"name": "r²SCAN", "program": "dft", "known_error": "In our tests on 21 metals, its reflectance near 633 nm missed the measured one by 4 percentage points in the median, but by 19 to 28 in copper, TiN and AuAl₂, and in an earlier test by 38 in VN."}, "notes": ["The spectrum is that of independent particles, without local fields or spin–orbit coupling. The free electrons' damping isn't calculated, but taken as 0.1 eV. The transitions between bands are smeared by 0.1 eV, and their lifetimes, which would smooth peaks and dips, are left out.", "A reflectance is a flat surface's at normal incidence, and the colour is that of its mirror reflection in daylight. They and ε are means over polarisations. The film is free-standing and has that mean ε, and the sunlight is AM1.5G. The sphere is far smaller than the wavelength, and a value for a range is a mean over photon energy. The dip is the lowest clear local minimum from 390 to 750 nm, and its place is only rough.", "These are the figures of the magnetic order that is given, and can change much with that order. The plasma energy and colour can be far off if the moments are false.", "The lowest plasmon is taken as the first energy at which ε₁ rises through zero with an ε₂ under 2, or under 5 if that zero is sharp. The strongest peak of energy loss can lie far higher. Over 8 eV ε₁ often grazes zero, so the plasmon can be many eV wide, and another zero could have counted. Its energy hasn't been tested against measurement."], "values": {"unscreened_plasma_energy_of_free_electrons_eV": 1.72, "least_unscreened_plasma_energy_over_polarisations_eV": 1.61, "polarisation_of_plasmon_and_onset": "along c", "lowest_plasmon_eV": 15.65, "interband_onset_eV": null, "reflectance_percent": {"450 nm": 53, "550 nm": 53, "633 nm": 56, "650 nm": 54}, "permittivity_at_633_nm": {"ε1": 2.4, "ε2": 25}, "dip_in_reflectance": {"wavelength_nm": 720, "reflectance_percent": 50}, "interband_ε2": {"0.5 eV": 89, "0.75 eV": 59, "1 eV": 47, "1.25 eV": 31, "1.5 eV": 22, "2 eV": 25, "3 eV": 15, "5 eV": 6.7}, "colour_CIELAB": {"L*": 79, "a*": 2, "b*": 1, "C*": 2}, "sunlight_absorbed_by_an_opaque_piece_percent": 42, "daylight_through_a_10_nm_film_percent": 22, "width_of_hyperbolic_range_eV": 0.0, "absorption_of_a_small_sphere_in_water_um2_per_um3": {"400 to 700 nm": 14, "700 to 1350 nm": 5.3}, "mean_interband_ε2_from_800_to_2500_nm": 48}, "structure": {"cell": {"a": 5.827, "c": 4.731}, "sites": [["Ti", "3j", 0.4971, 0.5029, 0], ["Ti", "3k", 0.8325, 0.1675, 0.5], ["In", "1a", 0, 0, 0], ["Al", "1d", "1/3", "2/3", 0.5]], "relaxed_in": "r²SCAN", "starting_structure": "a calculated one from the Open Quantum Materials Database"}, "ground_state": {"method": "r²SCAN", "program": "dft", "energy_above_hull_meV_per_atom": 16, "magnetic_order": "ferrimagnetic"}, "notes_on_the_results": {"notes": ["The free electrons' plasma energy is 1.72 eV (1.6 across c and 1.9 along c). The plasmon is given for light polarised along c, where the crystal conducts best. That polarisation's ε₁ first rises through zero at 1.62 eV, but with an ε₂ of 19 that is too damped to count as a plasmon. The lowest zero that is sharp, or has little loss, is the plasmon at 15.65 eV.", "Up to 8 eV, the mean ε₂ of the transitions between bands has a local peak of 8.1 at 6.7 eV. For light polarised along c, the ε₂ of the transitions between bands is already over 1 at 0.3 eV, the lowest energy that is looked at, so no onset is given. A clear window, in which it stays under 1 just above the plasmon, is looked for only where the plasmon lies under 5 eV.", "The absorption of a small sphere of it in water has no strong, clear peak between 0.5 and 5 eV, but rises to 71 μm² per μm³ by 5 eV. The sphere's plasmon needs ε₁ near −3.5 and a small ε₂.", "From 5.77 eV to 6.26 eV, ε₁ is negative for one polarisation and positive for another, and that is the widest of several such stretches. But to count as hyperbolic it has to be larger in size than ε₂ in both, and no such range is 0.05 eV wide. Within that stretch it comes nearest at 6.16 eV, where ε is −0.79 + 5.7i across c and 1.4 + 7.8i along c.", "The remaining notes are on the crystal's structure and ground state.", "Its opposed Ti moments are equal, as in an antiferromagnet, and it counts as ferrimagnetic only because no symmetry relates their sites. Only some starts reach its moments, and DFT often gives such a metal moments that the real one lacks, so this one's may not be real."]}, "run_times": {"this_property": ["r²SCAN single point with independent-particle optics (8 atoms, 891 k-points, 117 bands, k·p interpolation between the k-points, spin-polarised): 3.0 min on 4 vCPUs (AMD EPYC)."]}}